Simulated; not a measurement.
{"formula": "BaCa2Ga2Al3", "space_group": "P6_3/mmc", "property": "optical response and colour of a metal", "method": {"name": "r²SCAN", "program": "dft", "known_error": "In our tests on 21 metals, its reflectance near 633 nm missed the measured one by 4 percentage points in the median, but by 19 to 28 in copper, TiN and AuAl₂, and in an earlier test by 38 in VN."}, "notes": ["The spectrum is that of independent particles, without local fields or spin–orbit coupling. The free electrons' damping isn't calculated, but taken as 0.1 eV. The transitions between bands are smeared by 0.1 eV, and their lifetimes, which would smooth peaks and dips, are left out.", "A reflectance is a flat surface's at normal incidence, and the colour is that of its mirror reflection in daylight. They and ε are means over polarisations. The film is free-standing and has that mean ε, and the sunlight is AM1.5G. The sphere is far smaller than the wavelength, and a value for a range is a mean over photon energy. The dip is the lowest clear local minimum from 390 to 750 nm, and its place is only rough.", "The lowest plasmon is taken as the first energy at which ε₁ rises through zero with an ε₂ under 2, or under 5 if that zero is sharp. The strongest peak of energy loss can lie far higher. Over 8 eV ε₁ often grazes zero, so the plasmon can be many eV wide, and another zero could have counted. Its energy hasn't been tested against measurement."], "values": {"unscreened_plasma_energy_of_free_electrons_eV": 2.82, "least_unscreened_plasma_energy_over_polarisations_eV": 2.19, "polarisation_of_plasmon_and_onset": "across c", "lowest_plasmon_eV": 11.67, "interband_onset_eV": null, "reflectance_percent": {"450 nm": 52, "550 nm": 56, "633 nm": 54, "650 nm": 53}, "permittivity_at_633_nm": {"ε1": 1.9, "ε2": 22}, "dip_in_reflectance": {"wavelength_nm": 690, "reflectance_percent": 51}, "interband_ε2": {"0.5 eV": 23, "0.75 eV": 36, "1 eV": 45, "1.25 eV": 32, "1.5 eV": 24, "2 eV": 22, "3 eV": 13, "5 eV": 5.7}, "colour_CIELAB": {"L*": 79, "a*": -2, "b*": 3, "C*": 3}, "sunlight_absorbed_by_an_opaque_piece_percent": 43, "daylight_through_a_10_nm_film_percent": 22, "width_of_hyperbolic_range_eV": 0.0, "absorption_of_a_small_sphere_in_water_um2_per_um3": {"400 to 700 nm": 16, "700 to 1350 nm": 5.2}, "mean_interband_ε2_from_800_to_2500_nm": 33}, "structure": {"cell": {"a": 5.673, "c": 13.923}, "sites": [["Ba", "2a", 0, 0, 0], ["Ca", "4f", "1/3", "2/3", 0.1261], ["Ga", "4f", "1/3", "2/3", 0.6016], ["Al", "6h", 0.8377, 0.6754, 0.25]], "relaxed_in": "r²SCAN", "starting_structure": "a calculated one, made by putting other elements into a structure from the Materials Project or the Crystallography Open Database and relaxing it with the learned potential PET-OMat"}, "ground_state": {"method": "r²SCAN", "program": "dft", "energy_above_hull_meV_per_atom": 0, "magnetic_order": "none"}, "notes_on_the_results": {"notes": ["The free electrons' plasma energy is 2.82 eV (3.1 across c and 2.2 along c). The plasmon is given for light polarised across c, where the crystal conducts best. That polarisation's ε₁ first rises through zero at 0.54 eV, but with an ε₂ of 33 that is too damped to count as a plasmon. The lowest zero that is sharp, or has little loss, is the plasmon at 11.67 eV.", "Up to 8 eV, the mean ε₂ of the transitions between bands has a local peak of 48 at 0.9 eV. For light polarised across c, the ε₂ of the transitions between bands is already over 1 at 0.3 eV, the lowest energy that is looked at, so no onset is given. A clear window, in which it stays under 1 just above the plasmon, is looked for only where the plasmon lies under 5 eV.", "The absorption of a small sphere of it in water has no strong, clear peak between 0.5 and 5 eV, but rises to 88 μm² per μm³ by 5 eV. The sphere's plasmon needs ε₁ near −3.5 and a small ε₂.", "From 0.99 eV to 1.75 eV, ε₁ is negative for one polarisation and positive for another, and that is the widest of several such stretches. But to count as hyperbolic it has to be larger in size than ε₂ in both, and no such range is 0.05 eV wide. Within that stretch it comes nearest at 1.25 eV, where ε is −5.9 + 32i across c and 6.4 + 33i along c."]}, "run_times": {"this_property": ["r²SCAN single point with independent-particle optics (16 atoms, 256 k-points, 204 bands, k·p interpolation between the k-points): 2.4 min on 4 vCPUs (AMD EPYC)."]}}